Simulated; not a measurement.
{"formula": "BaAl4O7", "space_group": "Pnma", "property": "refractive index and optical absorption", "method": {"name": "r²SCAN by independent particles, moved to HSE06's gap, without excitons, local fields, phonons or spin–orbit coupling", "program": "dft", "known_error": "In our tests on 54 crystals with direct gaps over 1.2 eV, it missed the refractive index measured below the gap by 3% on average, while Abbe numbers were about a quarter too high, and absorption near the edge was often only half the measured."}, "notes": ["The remaining notes are on the crystal's structure and ground state.", "The gap in r²SCAN is typically 20 to 30% too narrow, by our tests."], "values": {"refractive_index_at_long_wavelengths": 1.63, "electronic_permittivity": 2.65, "refractive_index_at_589_nm": 1.64, "refractive_index_at_589_nm_by_polarisation": {"along a": 1.64, "along b": 1.64, "along c": 1.65}, "birefringence_at_long_wavelengths": 0.007, "birefringence_at_589_nm": 0.007, "abbe_number": 62, "onset_of_direct_absorption_at_1_per_μm_eV": 6.65, "onset_above_band_gap_eV": 1.11, "onset_of_direct_absorption_at_10_per_μm_eV": 7.48, "direct_absorption_at_589_nm_per_μm": 0, "efficiency_of_an_ideal_solar_cell_0.5_μm_thick_by_direct_absorption_percent": 0.0}, "structure": {"cell": {"a": 5.564, "b": 12.787, "c": 9.199}, "sites": [["Ba", "4c", 0.1293, 0.25, 0.0478], ["Al", "8d", 0.1293, 0.127, 0.6856], ["Al", "8d", 0.1785, 0.0752, 0.3377], ["O", "4c", 0.0564, 0.25, 0.7511], ["O", "8d", 0.0941, 0.6241, 0.726], ["O", "8d", 0.1641, 0.5642, 0.3092], ["O", "8d", 0.2417, 0.117, 0.5122]], "relaxed_in": "r²SCAN", "starting_structure": "a calculated one from the Materials Project"}, "ground_state": {"method": "r²SCAN", "program": "dft", "energy_above_hull_meV_per_atom": 17, "magnetic_order": "none"}, "notes_on_the_results": {"notes": ["Every transition is moved up by 1.06 eV, which makes the least direct gap 5.54 eV, as in HSE06. That is also its band gap.", "The transition across r²SCAN's least direct gap, at Γ, is weak: its Kane energy 2|p|²/m is 0.39 eV, as a mean over polarisations (1.2 along a, 0.00 along b and 0.00 along c). That is summed over the 2 transitions within about 0.03 eV of the lowest. The first transition at that point whose mean Kane energy is 1 eV or more lies 1.34 eV higher.", "Direct absorption that is under 1 per μm, but can still matter in a thick piece, begins at the least direct gap of 5.54 eV.", "Some polarisation reaches 1 per μm at 5.68 eV, and at 6.94 eV all of them do, a spread of 1.26 eV. By axis, it is first reached at 5.68 eV along a, 6.86 eV along b and 6.94 eV along c.", "Up to 13 eV, the mean ε₂, smoothed by 0.1 eV, has a peak of 2.8 at 9.5 eV.", "The onsets share the error of HSE06's gap. In our tests on crystals other than halides to which it gave 4 to 6 eV, HSE06 missed 14 measured band gaps by 0.4 eV on average, nearly always too narrow, and 28 edges of absorption by as much, either way."]}, "run_times": {"this_property": ["HSE06 single point with band energies (48 atoms, 8 k-points, bands at 2 k-points): 26 s on 32 vCPUs (AMD EPYC).", "r²SCAN single point with independent-particle optics (48 atoms, 45 k-points, 289 bands, k·p interpolation between the k-points): 60 s on 16 vCPUs (AMD EPYC).", "r²SCAN single point with independent-particle optics (48 atoms, 45 k-points, 1 k-point for the optics, 102 empty bands): 22 s on 16 vCPUs (AMD EPYC).", "Together these used 36 vCPU-minutes."]}}